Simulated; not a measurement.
{"formula": "V3AuN", "space_group": "Pm-3m", "property": "optical response and colour of a metal", "method": {"name": "r²SCAN", "program": "dft", "known_error": "In our tests on 21 metals, its reflectance near 633 nm missed the measured one by 4 percentage points in the median, but by 19 to 28 in copper, TiN and AuAl₂, and in an earlier test by 38 in VN."}, "notes": ["The spectrum is that of independent particles, without local fields or spin–orbit coupling. The free electrons' damping isn't calculated, but taken as 0.1 eV. The transitions between bands are smeared by 0.1 eV, and their lifetimes, which would smooth peaks and dips, are left out.", "A reflectance is a flat surface's at normal incidence, and the colour is that of its mirror reflection in daylight. They and ε are means over polarisations. The film is free-standing and has that mean ε, and the sunlight is AM1.5G. The sphere is far smaller than the wavelength, and a value for a range is a mean over photon energy. The dip is the lowest clear local minimum from 390 to 750 nm, and its place is only rough.", "The lowest plasmon is taken as the first energy at which ε₁ rises through zero with an ε₂ under 2, or under 5 if that zero is sharp. The strongest peak of energy loss can lie far higher. Over 8 eV ε₁ often grazes zero, so the plasmon can be many eV wide, and another zero could have counted. Its energy hasn't been tested against measurement.", "The remaining notes are on the crystal's structure and ground state.", "r²SCAN can give a metal moments that are too large, or that the real one lacks, and can choose the wrong order."], "caution": "Some of these results are doubtful; see the notes after them.", "values": {"unscreened_plasma_energy_of_free_electrons_eV": 3.0, "lowest_plasmon_eV": 11.91, "interband_onset_eV": null, "reflectance_percent": {"450 nm": 48, "550 nm": 56, "633 nm": 55, "650 nm": 54}, "permittivity_at_633_nm": {"ε1": 6.3, "ε2": 26}, "dip_in_reflectance": {"wavelength_nm": 450, "reflectance_percent": 48}, "interband_ε2": {"0.5 eV": 50, "0.75 eV": 29, "1 eV": 27, "1.25 eV": 29, "1.5 eV": 25, "2 eV": 26, "3 eV": 16, "5 eV": 6.3}, "colour_CIELAB": {"L*": 80, "a*": -3, "b*": 6, "C*": 7}, "sunlight_absorbed_by_an_opaque_piece_percent": 45, "daylight_through_a_10_nm_film_percent": 18, "width_of_hyperbolic_range_eV": null, "absorption_of_a_small_sphere_in_water_um2_per_um3": {"400 to 700 nm": 13, "700 to 1350 nm": 4.4}, "mean_interband_ε2_from_800_to_2500_nm": 30}, "structure": {"cell": {"a": 3.994}, "sites": [["V", "3c", 0, 0.5, 0.5], ["Au", "1a", 0, 0, 0], ["N", "1b", 0.5, 0.5, 0.5]], "relaxed_in": "r²SCAN", "starting_structure": "a calculated one from the Alexandria database"}, "ground_state": {"method": "r²SCAN", "program": "dft", "energy_above_hull_meV_per_atom": 0, "magnetic_order": "antiferromagnetic"}, "notes_on_the_results": {"notes": ["The free electrons' plasma energy is 3.00 eV (3.2 at 55° from b, 2.9 at 45° from c and 2.9 at 35° from a). The mean ε₁ first rises through zero at 0.79 eV, but with an ε₂ of 28 that is too damped to count as a plasmon. The lowest zero that is sharp, or has little loss, is the plasmon at 11.91 eV.", "Up to 8 eV, the mean ε₂ of the transitions between bands has a local peak of 13 at 5.8 eV. It is already over 1 at 0.3 eV, the lowest energy that is looked at, so no onset is given. A clear window, in which it stays under 1 just above the plasmon, is looked for only where the plasmon lies under 5 eV.", "At 633 nm, depending on the polarisation, the reflectance runs from 52 to 56%, a contrast of 4 points.", "Between 0.5 and 5 eV, a small sphere of it in water absorbs with its most prominent peak at 4.92 eV, where its cross-section for each volume is 59 μm² per μm³ and ε is 0.38 + 6.7i. The sphere's plasmon needs ε₁ near −3.5 and a small ε₂.", "From 2.16 eV to 2.54 eV, ε₁ is negative for one polarisation and positive for another, and that is the widest of several such stretches. But to count as hyperbolic it has to be larger in size than ε₂ in both, and no such range is 0.05 eV wide. Within that stretch it comes nearest at 2.36 eV, where ε is −3.0 + 22i at 45° from c and 3.0 + 23i at 55° from b.", "r²SCAN puts the filled d bands of Au too high, so any transitions from them begin too low, in a true metal by some tenths of an eV. These are the figures of the magnetic order that is given, and can change much with that order. The plasma energy and colour can be far off if the moments are false. Its magnetic order, with its orbitals, has less symmetry than the structure, and so adds to any difference between polarisations. Domains, or warmth, would average that part out.", "The order of its spins splits polarisations that the structure makes alike, so its contrast between polarisations and any hyperbolic range may owe something to that order, and aren't given as values.", "The remaining notes are on the crystal's structure and ground state.", "In its magnetic order, a distortion strains the crystal by up to 1.4%, which is averaged out in the structure that is given."]}, "run_times": {"this_property": ["r²SCAN single point with independent-particle optics (10 atoms, 9×9×9 k-mesh, 71 empty bands, k·p interpolation between the k-points, spin-polarised): 10 min on 16 vCPUs (AMD EPYC)."]}}